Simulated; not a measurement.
{"formula": "GdAlO3", "space_group": "Pnma", "property": "vacancy", "of": {"defect": "O vacancy", "site": ["O", "4c", 0.4849, 0.25, 0.5742], "charge": 0}, "method": {"name": "r²SCAN supercell, relaxed in a fixed cell", "program": "dft", "known_error": "In 25 pure metals the vacancy's energy was 0.3 eV from the measured one on average and up to 1.1 eV off, and O's in twelve oxides 0.8 eV and up to 1.9; no alloy or metallic compound was checked, and of magnetic compounds only two oxides, whose O vacancies were 0.3 and 0.9 eV too high."}, "notes": ["It is in an antiferromagnetic supercell of 80 atoms that repeats every 10.5 Å.", "In the compound the chemical potential of O is at most its element's, and wherever it is lower, the vacancy costs less by as much.", "Only the neutral defect was calculated, though in a crystal with a gap a charged one may cost less.", "An element's sites are numbered in the order in which the structure lists them.", "The remaining notes are on the crystal's structure and ground state.", "The gap in r²SCAN is typically 20 to 30% too narrow, by our tests.", "r²SCAN can choose the wrong magnetic order, or give one to a crystal that really has none."], "structure": {"cell": {"a": 5.307, "b": 7.444, "c": 5.247}, "sites": [["Gd", "4c", 0.0396, 0.25, 0.4911], ["Al", "4a", 0, 0, 0], ["O", "4c", 0.4849, 0.25, 0.5742], ["O", "8d", 0.2147, 0.5395, 0.7152]], "relaxed_in": "r²SCAN", "starting_structure": "a measured one from the Crystallography Open Database"}, "values": {"formation_energy_with_its_atom_put_in_its_element_eV": 6.94, "the_same_with_no_atom_moved_eV": 6.97, "element_as": "O₂ molecules", "change_of_net_moment_muB": 0.0}, "ground_state": {"method": "r²SCAN", "program": "dft", "energy_above_hull_meV_per_atom": 0, "magnetic_order": "antiferromagnetic"}, "notes_on_the_results": {"notes": ["Of the sites that DFT relaxed, the cheapest is O1.", "Relaxing moves the nearest atoms: 2 Al by 0.01 Å outwards on average.", "The crystal's gap in r²SCAN is 4.82 eV, and the vacancy leaves 2.0 electrons in it, about 2.9 eV above the valence band.", "A learned potential (PET-OMat) gave DFT its first guesses, and found no other low minimum by pushing the atoms around this vacancy. Also relaxed: O2, 0.03 eV higher (its largest move is Gd's 0.04 Å and its highest filled level lies about 2.9 eV above the valence band)."]}, "run_times": {"this_property": ["The learned potential PET-OMat, relaxations of a supercell with a vacancy (79 atoms, 2 defect positions): 33 s on 16 vCPUs (AMD EPYC).", "r²SCAN relaxation in a fixed cell, 3 runs (8 k-points, spin-polarised): from 34 s (80 atoms, 4 steps) to 89 s (79 atoms, 6 steps) on 16 vCPUs (AMD EPYC), summing to 3.1 min.", "r²SCAN single point, 2 runs (20 atoms, spin-polarised): 16 s (32 k-points) and 35 s (108 k-points) on 4 vCPUs (AMD EPYC).", "r²SCAN single point, 4 runs (79 atoms, spin-polarised): from 31 s (8 k-points) to 1.8 min (3×3×3 k-mesh) on 16 vCPUs (AMD EPYC), summing to 4.3 min.", "Together these used 2.2 vCPU-hours.", "Its runs, timed or not, include those on the perfect crystal, but not any shared ones behind its element's energy."]}}